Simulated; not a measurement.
{"formula": "Ra2In2O5", "space_group": "Ima2", "property": "point defect", "of": {"defect": "interstitial Ra"}, "method": {"name": "HSE06 supercell at one k-point, with the atoms held where r²SCAN left them after a search in PBEsol, and corrected for its size", "program": "VASP 6.6.1, with our DFT code for the band gap and the permittivities, and pydefect 0.10.1 for the correction", "known_error": "This sort of defect wasn't checked systematically, but donors' levels deeper than 0.1 eV were 0.3 eV from measured ones on average, and anion vacancies' 0.5 eV."}, "notes": ["Charges from +2 to 0 were calculated, in a supercell of 72 atoms whose images lie 9.5 Å apart. There, at one mean-value k-point, away from Γ, VASP relaxed six defect structures with PBEsol, and then, with r²SCAN, the best at each charge that the defect held. A relaxation stops, often at its first step in the second functional, once it is predicted to gain under 4 meV more in the first or 8 meV in the second, and that gain is counted. One that runs out of steps may have up to 50 meV left. The size correction (after Kumagai and Oba) uses a static permittivity of 13.5 to 16.4 by axis.", "Only its likeliest places were calculated, so a lower one may have been missed. Only the nearest neighbours are listed, so longer bonds may be left out.", "A shallow level's depth isn't the hybrid's own, since the model takes its mass and permittivity from the study in r²SCAN.", "The remaining notes are on the crystal's structure and ground state.", "Nearly all the compounds of Ra from which the hull is built are copies of like elements' compounds, so a missing competing phase is likelier than usual.", "The gap of an oxide of Zn, Cd, In or tetravalent Sn in r²SCAN is often half the real one."], "caution": "Some of these results are doubtful; see the notes after them.", "structure": {"cell": {"a": 16.945, "b": 6.203, "c": 6.092}, "sites": [["Ra", "8c", 0.1112, 0.0101, 0], ["In", "4a", 0, 0, 0.4961], ["In", "4b", 0.25, 0.5599, 0.0163], ["O", "4b", 0.25, 0.6521, 0.3433], ["O", "8c", 0.0064, 0.7459, 0.2497], ["O", "8c", 0.1366, 0.0491, 0.4784]], "relaxed_in": "r²SCAN", "starting_structure": "a guess, made by putting other elements into another crystal's structure, with its cell estimated from like compounds, by learned potentials and a fit to DFT's volumes"}, "values": {"host_band_gap_eV": 1.89, "stable_charges": [2, 1, 0], "further_charges_may_be_stable": true, "transition_levels": [{"charges": "+2/+1", "above_valence_band_eV": 1.83, "below_conduction_band_eV": 0.06, "kind": "shallow donor"}, {"charges": "+1/0", "above_valence_band_eV": 1.87, "below_conduction_band_eV": 0.01, "kind": "shallow donor"}]}, "ground_state": {"method": "r²SCAN", "program": "our DFT code", "energy_above_hull_meV_per_atom": 10, "magnetic_order": "none"}, "notes_on_the_results": {"notes": ["VASP then ran HSE06 on two of the defect's structures and on the perfect cell, with the atoms held. Those are the states that were stable in r²SCAN or might become so, and the hybrid hasn't tested any other charge. The valence-band top is the perfect cell's highest level, moved by r²SCAN's step from its k-point to the true top, and the gap of 1.9 eV is HSE06's by our DFT code. These values leave out spin–orbit coupling, which hardly changes the ground state's gap.", "As the Fermi level rises through the gap, the defect's charge goes from +2 to +1, then 0. (+2/+1) is shallow: no deeper state of its electron was found, and a hydrogen-like model with a calculated band mass of 0.23 free-electron masses binds it by roughly 0.059 eV. (+1/0) is shallow: no deeper state of its electron was found, and a hydrogen-like model with a calculated band mass of 0.23 free-electron masses binds it by roughly 0.015 eV. No negative state was found to be stable in the gap.", "Counting from the valence-band top, the study from r²SCAN's energies, in the same gap, has (+2/+1) shallow, about 0.059 eV from the conduction-band bottom by a hydrogen-like model; (+1/0) shallow, about 0.015 eV from the conduction-band bottom by a hydrogen-like model.", "At a charge of +2, it has 6 O at 2.70 to 2.84 Å, 2 In at 2.97 to 3.04 Å and 1 Ra at 3.28 Å.", "In HSE06 some of the charge is in a band at a charge of +1, so that state is left out.", "No run was made at a negative charge, since the search stops where PBEsol shows no level of the defect's own for more electrons, so such a state isn't ruled out.", "These further numbers aren't settled. A state at a charge of +1 isn't counted, since some of the charge is in a band. If it is counted, then by HSE06's own states, at +2 and +1, (+2/+1) lies 0.56 eV inside the conduction band. The energy of so spread an electron depends on the cell. At its one k-point, the perfect crystal's lowest empty level lies 0.82 eV above the conduction-band bottom, and the electron gains up to 0.10 eV by exchange with itself."]}, "run_times": {"this_property": ["Our DFT code, r²SCAN single point (18 atoms, 32 k-points): 44 s on 4 vCPUs (Intel Xeon).", "Our DFT code, HSE06 single point with band energies (18 atoms, 32 k-points, bands at 1 k-point): 2.8 min on 32 vCPUs (Intel Xeon).", "Our DFT code, r²SCAN single point with band energies (18 atoms, 64 k-points, bands at 4 k-points): 84 s on 4 vCPUs (Intel Xeon).", "Our DFT code, r²SCAN DFPT Γ-point phonons, permittivity and Born charges with their ground state (18 atoms, 75 k-points, 192-point k-mesh for the field's response in a reduced basis): 44 min on 16 vCPUs (Intel Xeon).", "pydefect, finite-size charge corrections, 10 runs: 2 to 6 s each on 4 vCPUs, summing to 25 s.", "Its runs, timed or not, include those on the perfect crystal, and the semilocal search for the defect's structures."]}}